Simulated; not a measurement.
{"formula": "BaEu6H2Si3B6O26", "space_group": "P6mm", "property": "infrared spectrum", "method": {"name": "r²SCAN, from the harmonic vibrations at Γ and the Born charges, with those charges from Berry phases, and with the electronic permittivity in HSE06", "program": "dft", "known_error": "In our tests of r²SCAN on 200 measured infrared and Raman lines of 41 crystals, half of the frequencies were within 1.6% and nine in ten within 7%, soft ones worst, but no intensity was compared with a measurement; none of those tests was on a magnet."}, "notes": ["In our tests HSE06's electronic permittivity was 5% below the measured one in MnO, but 20 and 51% above it in two compounds of Eu.", "By symmetry, the optical modes are 21E2, seen in Raman spectra alone; 15A1 + 22E1, seen in both Raman and infrared spectra; and 6A2 + 12B1 + 10B2, seen in neither.", "Only a few kinds of bond are examined in naming a mode's motion, so it may also stretch others.", "The lines are at their harmonic, transverse frequencies, and a negative one is imaginary. Stability away from Γ wasn't calculated. Intensities are areas, averaged over directions and for a mole of the formula as it's written. A relative one has the largest as 100, and is null where symmetry forbids the line. Brackets give the direction of the field that is absorbed. Only the main shares of the kinetic energy are given.", "Harmonic stretches of bonds to H lie several per cent above the real ones.", "The remaining notes are on the crystal's structure and ground state.", "r²SCAN puts Eu's filled 4f levels too high, which narrows the gap of a compound of divalent Eu or closes it, and its volume can be 5% too small. It also binds trivalent Eu too weakly, by about 0.6 eV for each Eu atom beyond its usual error, in our test against measurement.", "Beside the open 4f shell of trivalent Ce, Eu or Yb, the gap in r²SCAN usually opens at the 4f levels, and was 4 to 8 times too narrow in our tests on five oxides.", "r²SCAN can choose the wrong magnetic order, or give one to a crystal that really has none."], "caution": "The crystal's structure or ground state is in some doubt; see the notes after the results.", "structure": {"cell": {"a": 10.789, "c": 4.747}, "sites": [["Ba", "1a", 0, 0, 0.0089], ["Eu", "6e", 0.2156, 0.7844, 0.0136], ["H", "2b", "1/3", "2/3", 0.4401], ["Si", "3c", 0.5, 0, 0.5693], ["B", "6d", 0.2501, 0, 0.4991], ["O", "2b", "1/3", "2/3", 0.2354], ["O", "6d", 0.2614, 0, 0.7959], ["O", "6d", 0.3797, 0, 0.3523], ["O", "6e", 0.1262, 0.8738, 0.378], ["O", "6e", 0.4281, 0.5719, 0.7596]], "relaxed_in": "r²SCAN", "starting_structure": "a measured one from the Crystallography Open Database"}, "values": {"infrared_active_lines": 37, "strongest_line_cm-1": null, "as_calculated_for_the_unstable_structure": {"strongest_line_cm-1": 1131, "its_intensity_km_per_mol": 7289, "total_intensity_km_per_mol": 40900, "highest_polar_longitudinal_frequency_cm-1": 3654, "lines": [{"frequency_cm-1": -48, "symmetry": "B1", "relative_intensity": null, "raman_active": false, "kinetic_energy": "O 64%, Eu 31%", "motion": "bends B₆O₁₈ groups"}, {"frequency_cm-1": 54, "symmetry": "A2", "relative_intensity": null, "raman_active": false, "kinetic_energy": "Eu 95%"}, {"frequency_cm-1": 72, "symmetry": "A1 (∥ c)", "relative_intensity": 0, "raman_active": true, "kinetic_energy": "Ba 91%"}, {"frequency_cm-1": 83, "symmetry": "E1 (⊥ c)", "relative_intensity": 0, "raman_active": true, "kinetic_energy": "Ba 78%, Eu 21%"}, {"frequency_cm-1": 91, "symmetry": "E2", "relative_intensity": null, "raman_active": true, "kinetic_energy": "Eu 69%, O 23%"}, {"frequency_cm-1": 100, "symmetry": "E1 (⊥ c)", "relative_intensity": 0, "raman_active": true, "kinetic_energy": "Eu 86%"}, {"frequency_cm-1": 111, "symmetry": "E2", "relative_intensity": null, "raman_active": true, "kinetic_energy": "Eu 86%"}, {"frequency_cm-1": 122, "symmetry": "B2", "relative_intensity": null, "raman_active": false, "kinetic_energy": "Eu 94%"}, {"frequency_cm-1": 130, "symmetry": "E2", "relative_intensity": null, "raman_active": true, "kinetic_energy": "Eu 82%"}, {"frequency_cm-1": 139, "symmetry": "E1 (⊥ c)", "relative_intensity": 25, "raman_active": true, "kinetic_energy": "Eu 59%, O 24%"}, {"frequency_cm-1": 145, "symmetry": "E1 (⊥ c)", "relative_intensity": 15, "raman_active": true, "kinetic_energy": "O 58%, Eu 25%"}, {"frequency_cm-1": 148, "symmetry": "B1", "relative_intensity": null, "raman_active": false, "kinetic_energy": "Eu 74%, O 25%"}, {"frequency_cm-1": 164, "symmetry": "B1", "relative_intensity": null, "raman_active": false, "kinetic_energy": "Eu 80%, O 19%"}, {"frequency_cm-1": 164, "symmetry": "A2", "relative_intensity": null, "raman_active": false, "kinetic_energy": "O 84%", "motion": "turns B₆O₁₈ groups"}, {"frequency_cm-1": 176, "symmetry": "E2", "relative_intensity": null, "raman_active": true, "kinetic_energy": "O 81%", "motion": "bends B₆O₁₈ groups"}, {"frequency_cm-1": 180, "symmetry": "A1 (∥ c)", "relative_intensity": 0, "raman_active": true, "kinetic_energy": "Eu 87%"}, {"frequency_cm-1": 184, "symmetry": "E1 (⊥ c)", "relative_intensity": 9, "raman_active": true, "kinetic_energy": "O 61%, Eu 28%"}, {"frequency_cm-1": 213, "symmetry": "E2", "relative_intensity": null, "raman_active": true, "kinetic_energy": "O 55%, Eu 35%"}, {"frequency_cm-1": 221, "symmetry": "B2", "relative_intensity": null, "raman_active": false, "kinetic_energy": "O 91%", "motion": "bends B₆O₁₈ groups"}, {"frequency_cm-1": 226, "symmetry": "E1 (⊥ c)", "relative_intensity": 11, "raman_active": true, "kinetic_energy": "O 78%"}, {"frequency_cm-1": 228, "symmetry": "B1", "relative_intensity": null, "raman_active": false, "kinetic_energy": "O 80%"}, {"frequency_cm-1": 231, "symmetry": "A1 (∥ c)", "relative_intensity": 23, "raman_active": true, "kinetic_energy": "O 49%, Eu 39%"}, {"frequency_cm-1": 248, "symmetry": "E1 (⊥ c)", "relative_intensity": 3, "raman_active": true, "kinetic_energy": "O 76%"}, {"frequency_cm-1": 256, "symmetry": "B2", "relative_intensity": null, "raman_active": false, "kinetic_energy": "O 62%, Si 31%"}, {"frequency_cm-1": 265, "symmetry": "E2", "relative_intensity": null, "raman_active": true, "kinetic_energy": "O 81%"}, {"frequency_cm-1": 269, "symmetry": "A1 (∥ c)", "relative_intensity": 0, "raman_active": true, "kinetic_energy": "O 81%"}, {"frequency_cm-1": 287, "symmetry": "E2", "relative_intensity": null, "raman_active": true, "kinetic_energy": "O 87%"}, {"frequency_cm-1": 289, "symmetry": "E1 (⊥ c)", "relative_intensity": 4, "raman_active": true, "kinetic_energy": "O 91%", "motion": "shifts OH groups"}, {"frequency_cm-1": 314, "symmetry": "E1 (⊥ c)", "relative_intensity": 0, "raman_active": true, "kinetic_energy": "O 82%", "motion": "bends B₆O₁₈ groups"}, {"frequency_cm-1": 320, "symmetry": "B1", "relative_intensity": null, "raman_active": false, "kinetic_energy": "O 80%, Si 15%"}, {"frequency_cm-1": 328, "symmetry": "A1 (∥ c)", "relative_intensity": 0, "raman_active": true, "kinetic_energy": "O 75%", "motion": "bends B₆O₁₈ groups"}, {"frequency_cm-1": 338, "symmetry": "E2", "relative_intensity": null, "raman_active": true, "kinetic_energy": "O 93%", "motion": "bends B₆O₁₈ groups"}, {"frequency_cm-1": 343, "symmetry": "E2", "relative_intensity": null, "raman_active": true, "kinetic_energy": "O 92%", "motion": "bends B₆O₁₈ groups"}, {"frequency_cm-1": 357, "symmetry": "B1", "relative_intensity": null, "raman_active": false, "kinetic_energy": "O 94%"}, {"frequency_cm-1": 358, "symmetry": "A1 (∥ c)", "relative_intensity": 3, "raman_active": true, "kinetic_energy": "O 84%", "motion": "shifts OH groups"}, {"frequency_cm-1": 367, "symmetry": "E1 (⊥ c)", "relative_intensity": 6, "raman_active": true, "kinetic_energy": "O 92%", "motion": "bends B₆O₁₈ groups"}, {"frequency_cm-1": 374, "symmetry": "A2", "relative_intensity": null, "raman_active": false, "kinetic_energy": "O 93%"}, {"frequency_cm-1": 391, "symmetry": "E2", "relative_intensity": null, "raman_active": true, "kinetic_energy": "O 86%"}, {"frequency_cm-1": 394, "symmetry": "A2", "relative_intensity": null, "raman_active": false, "kinetic_energy": "O 100%", "motion": "bends B₆O₁₈ groups"}, {"frequency_cm-1": 394, "symmetry": "E1 (⊥ c)", "relative_intensity": 7, "raman_active": true, "kinetic_energy": "O 77%", "motion": "bends B₆O₁₈ groups"}, {"frequency_cm-1": 406, "symmetry": "B1", "relative_intensity": null, "raman_active": false, "kinetic_energy": "O 87%", "motion": "bends B₆O₁₈ groups"}, {"frequency_cm-1": 422, "symmetry": "A1 (∥ c)", "relative_intensity": 0, "raman_active": true, "kinetic_energy": "O 86%"}, {"frequency_cm-1": 424, "symmetry": "A1 (∥ c)", "relative_intensity": 2, "raman_active": true, "kinetic_energy": "O 91%", "motion": "bends B₆O₁₈ groups"}, {"frequency_cm-1": 428, "symmetry": "B2", "relative_intensity": null, "raman_active": false, "kinetic_energy": "O 77%, Si 18%"}, {"frequency_cm-1": 447, "symmetry": "E2", "relative_intensity": null, "raman_active": true, "kinetic_energy": "O 91%"}, {"frequency_cm-1": 454, "symmetry": "B2", "relative_intensity": null, "raman_active": false, "kinetic_energy": "O 85%", "motion": "bends B₆O₁₈ groups"}, {"frequency_cm-1": 460, "symmetry": "E1 (⊥ c)", "relative_intensity": 0, "raman_active": true, "kinetic_energy": "O 70%, Si 24%"}, {"frequency_cm-1": 477, "symmetry": "E2", "relative_intensity": null, "raman_active": true, "kinetic_energy": "O 74%", "motion": "bends B₆O₁₈ groups"}, {"frequency_cm-1": 507, "symmetry": "E1 (⊥ c)", "relative_intensity": 31, "raman_active": true, "kinetic_energy": "O 76%, Si 22%"}, {"frequency_cm-1": 526, "symmetry": "B1", "relative_intensity": null, "raman_active": false, "kinetic_energy": "O 81%"}, {"frequency_cm-1": 537, "symmetry": "E1 (⊥ c)", "relative_intensity": 32, "raman_active": true, "kinetic_energy": "O 88%"}, {"frequency_cm-1": 589, "symmetry": "B2", "relative_intensity": null, "raman_active": false, "kinetic_energy": "O 66%, B 27%"}, {"frequency_cm-1": 601, "symmetry": "B1", "relative_intensity": null, "raman_active": false, "kinetic_energy": "O 99%", "motion": "bends B₆O₁₈ groups"}, {"frequency_cm-1": 605, "symmetry": "A2", "relative_intensity": null, "raman_active": false, "kinetic_energy": "O 69%, B 31%", "motion": "bends B₆O₁₈ groups"}, {"frequency_cm-1": 605, "symmetry": "E2", "relative_intensity": null, "raman_active": true, "kinetic_energy": "O 92%", "motion": "bends B₆O₁₈ groups"}, {"frequency_cm-1": 624, "symmetry": "A1 (∥ c)", "relative_intensity": 4, "raman_active": true, "kinetic_energy": "O 88%", "motion": "bends B₆O₁₈ groups"}, {"frequency_cm-1": 648, "symmetry": "E2", "relative_intensity": null, "raman_active": true, "kinetic_energy": "O 72%, B 24%", "motion": "bends B₆O₁₈ groups"}, {"frequency_cm-1": 663, "symmetry": "E1 (⊥ c)", "relative_intensity": 32, "raman_active": true, "kinetic_energy": "O 63%, B 26%", "motion": "bends B₆O₁₈ groups"}, {"frequency_cm-1": 698, "symmetry": "B2", "relative_intensity": null, "raman_active": false, "kinetic_energy": "B 61%, O 33%"}, {"frequency_cm-1": 704, "symmetry": "E2", "relative_intensity": null, "raman_active": true, "kinetic_energy": "O 43%, H 34%, B 23%"}, {"frequency_cm-1": 730, "symmetry": "E1 (⊥ c)", "relative_intensity": 29, "raman_active": true, "kinetic_energy": "H 73%, O 25%", "motion": "turns OH groups"}, {"frequency_cm-1": 737, "symmetry": "E2", "relative_intensity": null, "raman_active": true, "kinetic_energy": "H 51%, O 38%", "motion": "turns OH groups"}, {"frequency_cm-1": 737, "symmetry": "E1 (⊥ c)", "relative_intensity": 34, "raman_active": true, "kinetic_energy": "O 68%, B 23%", "motion": "stretches B–O"}, {"frequency_cm-1": 767, "symmetry": "A1 (∥ c)", "relative_intensity": 0, "raman_active": true, "kinetic_energy": "O 88%", "motion": "stretches B–O symmetrically"}, {"frequency_cm-1": 796, "symmetry": "E1 (⊥ c)", "relative_intensity": 37, "raman_active": true, "kinetic_energy": "O 64%, B 35%", "motion": "stretches B–O"}, {"frequency_cm-1": 816, "symmetry": "A1 (∥ c)", "relative_intensity": 5, "raman_active": true, "kinetic_energy": "O 64%, B 36%", "motion": "bends B₆O₁₈ groups"}, {"frequency_cm-1": 821, "symmetry": "B2", "relative_intensity": null, "raman_active": false, "kinetic_energy": "O 69%, Si 30%", "motion": "stretches Si–O"}, {"frequency_cm-1": 855, "symmetry": "E2", "relative_intensity": null, "raman_active": true, "kinetic_energy": "O 61%, B 21%, Si 17%", "motion": "stretches Si–O"}, {"frequency_cm-1": 877, "symmetry": "E1 (⊥ c)", "relative_intensity": 36, "raman_active": true, "kinetic_energy": "O 37%, B 36%, Si 27%", "motion": "stretches Si–O"}, {"frequency_cm-1": 879, "symmetry": "E2", "relative_intensity": null, "raman_active": true, "kinetic_energy": "O 78%, B 18%"}, {"frequency_cm-1": 889, "symmetry": "A1 (∥ c)", "relative_intensity": 0, "raman_active": true, "kinetic_energy": "O 68%, B 19%", "motion": "stretches Si–O"}, {"frequency_cm-1": 889, "symmetry": "A2", "relative_intensity": null, "raman_active": false, "kinetic_energy": "B 51%, O 49%", "motion": "stretches B–O antisymmetrically"}, {"frequency_cm-1": 930, "symmetry": "A1 (∥ c)", "relative_intensity": 25, "raman_active": true, "kinetic_energy": "O 58%, Si 22%, B 20%", "motion": "stretches Si–O"}, {"frequency_cm-1": 933, "symmetry": "E1 (⊥ c)", "relative_intensity": 18, "raman_active": true, "kinetic_energy": "O 55%, Si 42%", "motion": "stretches Si–O"}, {"frequency_cm-1": 934, "symmetry": "E2", "relative_intensity": null, "raman_active": true, "kinetic_energy": "O 41%, B 39%, Si 19%", "motion": "stretches Si–O"}, {"frequency_cm-1": 963, "symmetry": "B1", "relative_intensity": null, "raman_active": false, "kinetic_energy": "O 41%, B 30%, Si 29%", "motion": "stretches Si–O"}, {"frequency_cm-1": 1004, "symmetry": "B1", "relative_intensity": null, "raman_active": false, "kinetic_energy": "B 61%, O 25%", "motion": "stretches B–O"}, {"frequency_cm-1": 1006, "symmetry": "B2", "relative_intensity": null, "raman_active": false, "kinetic_energy": "B 49%, O 49%", "motion": "stretches B–O"}, {"frequency_cm-1": 1012, "symmetry": "E1 (⊥ c)", "relative_intensity": 53, "raman_active": true, "kinetic_energy": "O 48%, B 45%", "motion": "stretches B–O antisymmetrically"}, {"frequency_cm-1": 1049, "symmetry": "E2", "relative_intensity": null, "raman_active": true, "kinetic_energy": "B 72%, O 28%", "motion": "stretches B–O"}, {"frequency_cm-1": 1076, "symmetry": "B2", "relative_intensity": null, "raman_active": false, "kinetic_energy": "O 63%, B 33%", "motion": "stretches B–O"}, {"frequency_cm-1": 1082, "symmetry": "E2", "relative_intensity": null, "raman_active": true, "kinetic_energy": "O 56%, B 42%", "motion": "stretches B–O"}, {"frequency_cm-1": 1107, "symmetry": "E1 (⊥ c)", "relative_intensity": 0, "raman_active": true, "kinetic_energy": "B 70%, O 29%", "motion": "stretches B–O"}, {"frequency_cm-1": 1131, "symmetry": "A1 (∥ c)", "relative_intensity": 100, "raman_active": true, "kinetic_energy": "B 74%, O 24%", "motion": "stretches B–O"}, {"frequency_cm-1": 3647, "symmetry": "B1", "relative_intensity": null, "raman_active": false, "kinetic_energy": "H 94%", "motion": "stretches O–H"}, {"frequency_cm-1": 3648, "symmetry": "A1 (∥ c)", "relative_intensity": 16, "raman_active": true, "kinetic_energy": "H 94%", "motion": "stretches O–H"}]}}, "ground_state": {"method": "r²SCAN", "program": "dft", "energy_above_hull_meV_per_atom": 0, "magnetic_order": "ferromagnetic", "kind_of_order_is_decided_in_this_method": false}, "notes_on_the_results": {"notes": ["No line or strength counts as a value, since the structure is unstable.", "The Born charges, as means over directions and each element's atoms, are 2.81 for Ba, 4.13 for Eu, 0.54 for H, 3.54 for Si, 2.53 for B and −2.10 for O. A line's dipole needn't follow from the mean Born charges, since their principal values run from 3.23 to 5.00 for Eu and from −3.16 to −1.36 for O.", "An imaginary frequency means that in r²SCAN the crystal would distort along that vibration. Moving the atoms along the vibration at 48i cm⁻¹ would lower the space group to P3m1.", "The remaining notes are on the crystal's structure and ground state.", "Its Eu has a moment of about 6 μB, which marks it as trivalent, or nearly so. The real trivalent ion has no moment in its ground state, since its orbital moment, which is left out here, cancels its spin. r²SCAN also puts its one empty majority-spin 4f level at or just above the Fermi level, which closes any real gap or makes it far too narrow.", "The magnetic order is undecided, since the lowest states are too close to rank with confidence.", "The gap depends on the order: in r²SCAN and on the same k-points, another state, with opposed spins and no net moment, has a gap that is 0.07 eV wider."]}, "run_times": {"this_property": ["r²SCAN finite-difference Γ-point phonons with their ground state (44 atoms, 128 k-points, spin-polarised): 2.3 h on 16 vCPUs (Intel Xeon).", "r²SCAN single point with Berry-phase polarisation, 35 runs (44 atoms, 128 k-points, spin-polarised): 24 s to 7.1 min each on 16 vCPUs, summing to 1.9 h.", "HSE06 single point (44 atoms, 20 k-points, spin-polarised): 4.7 min on 16 vCPUs (Intel Xeon).", "HSE06 DFPT permittivity and Born charges with their ground state (44 atoms, 20 k-points, further k-points of its own for the field's response, spin-polarised): 20 min on 32 vCPUs (Intel Xeon).", "Together these used 79 vCPU-hours."]}}